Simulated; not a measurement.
{"formula": "Ba2TiGe2O8", "space_group": "P4bm", "property": "the electronic and static permittivities, Born charges and optical vibrations at Γ", "method": {"name": "the dielectric response, starting from the crystal as relaxed in HSEsol", "program": "our DFT code", "run_in": "HSEsol", "as_run": ["Our DFT code calculated the response to a field and the vibrations at Γ by perturbation theory in HSEsol, for the relaxed crystal. The force constants come from a coarser k-mesh than usual, and are corrected by the change that r²SCAN shows between the two."], "by_quantity": ["birefringence: HSEsol, of the electrons alone, at long wavelengths; in size", "refractive index: HSEsol, of the electrons alone, at long wavelengths"], "in_general": "Perturbation theory gives the electronic permittivity and, except in most magnets, the Born charges. Where it can't take the ground state's functional, another stands in. Harmonic vibrations give the ions' part. Against measurements, r²SCAN's electronic permittivity was typically 5% off (HSE06's 2%), at worst 31% high or 66% low, and the top frequency 3%. Across 120 crystals, r²SCAN's static permittivity was typically 4% off below 20, and 21% above. Our DFT code gives the electrons' response and force constants. A repeat uses VASP. Our own scripts take slopes where runs give only forces or Berry phases, impose symmetry and sum rules, find the modes, and apply Gonze and Lee's formulas."}, "notes": ["Our DFT code calculated the response to a field and the vibrations at Γ by perturbation theory in HSEsol, for the relaxed crystal. The force constants come from a coarser k-mesh than usual, and are corrected by the change that r²SCAN shows between the two."], "caution": "Some of these results are doubtful; see the notes after them.", "structure": {"cell": {"a": 8.682, "c": 5.324}, "sites": [["Ba", "4c", 0.1717, 0.6717, 0], ["Ti", "2a", 0, 0, 0.4383], ["Ge", "4c", 0.3678, 0.8678, 0.4758], ["O", "2a", 0, 0, 0.7512], ["O", "2b", 0.5, 0, 0.3399], ["O", "4c", 0.3724, 0.8724, 0.795], ["O", "8d", 0.0808, 0.1983, 0.326]], "relaxed_in": "HSEsol", "starting_structure": "a measured one from the Crystallography Open Database"}, "values": {"electronic_permittivity": 3.15, "static_permittivity": null, "refractive_index": 1.775, "birefringence": 0.015, "lowest_optical_vibration_at_Γ_in_cm⁻¹": 28, "highest_vibration_at_Γ_without_the_longitudinal_shift_in_cm⁻¹": 939, "highest_vibration_at_Γ_with_the_longitudinal_shift_in_cm⁻¹": 976}, "notes_on_the_results": {"notes": ["Electronic permittivity ε∞, with the ions held: 3.17 in the plane of a and b and 3.12 along c, with a mean of 3.15. Well below the gap and above the vibrations, the mean gives a refractive index of 1.775, and the birefringence is 0.015, with the lower index for a field along c.", "Born charges in e, as means over directions, with their range over an element's sites: Ba +2.73, Ti +3.98, Ge +3.20, O −2.13 to −1.59.", "The static permittivity is too unsure to count as a result. It rests on a polar vibration so soft, at 28 cm⁻¹, that a small error in the forces would change it by more than a fifth. As calculated, the static permittivity would be 38.4 in the plane of a and b and 8.32 along c, with a mean of 28.4. The polar vibrations' mean frequency, weighted by what each adds and taken over inverse squares, is only roughly 32 cm⁻¹.", "Optical vibrations at Γ, without the longitudinal shift, run from 28 to 939 cm⁻¹, and number 75. The lowest one's kinetic energy is 58% Ba and 28% O, and the highest one's 84% O and 13% Ti. With the field that a long polar wave brings, the highest frequency in any direction is 976 cm⁻¹, and that vibration's kinetic energy is 76% O and 18% Ti."], "on_the_method": {"caveats": ["The static permittivity is too unsure to count as a result. It rests on a polar vibration so soft, at 28 cm⁻¹, that a small error in the forces would change it by more than a fifth."]}}, "run_times": {"this_calculation": ["Our DFT code, HSEsol DFPT Γ-point phonons with their ground state (26 atoms, 8 k-points): 35 min on 16 vCPUs (Intel Xeon).", "Our DFT code, r²SCAN DFPT Γ-point phonons with their ground state, 2 runs (26 atoms): 18 s (8 k-points) and 81 s (24 k-points) on 16 vCPUs.", "Our DFT code, HSEsol single point (26 atoms, 8 k-points): 60 s on 16 vCPUs (Intel Xeon).", "Our DFT code, HSEsol DFPT permittivity and Born charges with their ground state (26 atoms, 8 k-points): 2.8 min on 16 vCPUs (AMD EPYC).", "Together these used 11 vCPU-hours."]}}